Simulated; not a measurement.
{"material": "amorphous SiO₂/largely crystalline HfO₂ with an oxide layer of 50% Sm and 50% Sr", "family": "dipole layers between amorphous silica and largely crystalline hafnia", "design": {"dopant": "Sm", "codopant": "Sr", "share": 50}, "added_cations_1e14_per_cm2": {"Sm": 3.63, "Sr": 3.63}, "method": "Learned potentials made this structure. NEP89 quenched the two films, and PET-MAD relaxed them, and then, with every mass set to 25 u, melted the middle of the stack at 5000 K, held it at 3200 K for 4.5 ps, cooled it to 1400 K in 9 ps and then to 100 K, and relaxed it. r²SCAN in our DFT code at 500 eV (PAW, Γ point, dipole correction) then relaxed it for up to 12 steps, towards 0.12 eV/Å. Atoms tagged 0 stayed where the potentials put them, and those tagged 2 moved as one body. The undoped stacks' and crystalline oxides' values were calculated beforehand in our DFT code, with the same PAW files. A threshold shift is the vacuum step of a blank, which is the same stack with a layer of HfO₂, less this stack's. The learned potential is poor for open 4f shells, so it melted Y in place of Sm, and only the DFT relaxation tells the two apart. There Sm is trivalent, with its 4f electrons held in the core, so their levels are left out of the gap.", "check_against_measurements": "This method missed its check: for six elements, differences between mean shifts were 0.32 V off, where 0.25 was allowed and predicting no change gives 0.44. That supports a large change's direction, and not its size. The other quantities are unchecked. No measured shift was compared for Sm. Measured with Sr alone, in other stacks: the most negative of five caps of unknown dose (Kirsch et al., Applied Physics Letters, 2008), whose shifts were 0.25 to 0.6 V in size (Sivasubramani et al., VLSI Symposium 2007).", "limits": "There is no silicon channel, gate metal or fixed charge, and the layer was put at the interface by hand. The potentials have no explicit long-range electrostatics. PET-MAD's energies favour large dipoles more than r²SCAN's do, so it probably exaggerates differences between layers. The slab's free faces can set its gap. The melt's height is fixed by an assumed volume for each oxide, which the added thickness mostly repeats.", "note": "This is one small glass. Its step scatters from glass to glass by 0.6 to 1.2 V, depending on the layer, so only the mean of many is a prediction. A state's shares are as our DFT code divides it among the atoms, and another division would give other shares.", "caution": "Some of these results are doubtful; see the notes after them.", "zero_of_the_shifts": "The blank only adds HfO₂ to HfO₂, which should shift nothing, yet its vacuum step lies 0.26 ± 0.05 V from that of the stack with no layer, for an unknown cause. So the zero of these shifts is unsure by about that much, and those from the blank were mostly more negative than the measured ones.", "threshold_shift_of_all_cells_V": {"mean": -0.923, "standard_error": 0.067, "cells": 128, "mean_from_the_stack_with_no_layer": -0.659}, "r2SCAN": {"vacuum_step_hafnia_less_silica_eV": -0.099, "slab_gap_eV": 3.954, "highest_filled_state_shares": {"O": 0.95, "Si": 0.0, "Hf": 0.05, "Sr": 0.0, "Sm": 0.0}, "lowest_empty_state_shares": {"O": 0.64, "Si": 0.13, "Hf": 0.11, "Sr": 0.08, "Sm": 0.04}, "threshold_shift_V": -0.899, "largest_force_left_eV_per_angstrom": 0.106, "dopants": {"Sm": {"effective_coordination_number": 5.64, "oxygen_bond_angstrom": 2.333, "share_of_its_oxygens_on_Si": 0.33, "share_of_its_oxygens_on_Hf": 0.71}, "Sr": {"effective_coordination_number": 4.83, "oxygen_bond_angstrom": 2.486, "share_of_its_oxygens_on_Si": 0.6, "share_of_its_oxygens_on_Hf": 0.53}}, "Si_O_Si_bridges": 42, "oxygens_on_one_Si": 13, "O_O_bonds": 0}, "structure_from_the_learned_potentials": {"cell_angstrom": [10.5, 10.5, 30.0], "elements": "O O Si Si Si Si O Si O O O Si O O O O O O O O Si Si Si Si O O O O O O O Si O O O O O O Si O Si O O O Si Si Si Si O O Si Si Si O O O Si O O O O O O Si Si Si O O O O O O Hf O O O Hf O Hf O O Hf Hf O Hf O O O O Hf O Hf Hf O O O O O O O O O O O O O O O O Hf O O Hf Hf O Hf O O O O Hf Hf Hf O Hf Hf Hf Hf O O O O O O Hf O O O O Hf Hf O O Hf Sr O O Sr Sr Sm O O O O O O O Sm O Sr Sm Sm", "tags": "010000111110011101010010010000100010011011011011111011111011000100110000112111222221222122211122112221212111111212222112121212211211222112112121111111111111111111", "positions_angstrom": [[1.488, 1.186, 7.291], [3.675, 1.227, 10.487], [5.208, 3.607, 6.635], [2.001, 6.512, 8.856], [0.108, 1.765, 7.986], [2.524, 10.424, 7.065], [3.078, 3.297, 11.841], [7.98, 1.193, 12.064], [5.95, 2.268, 14.947], [4.28, 1.354, 13.101], [1.737, 1.133, 12.266], [10.142, 4.735, 8.286], [2.964, 9.984, 8.584], [7.454, 0.342, 10.77], [6.884, 0.944, 13.201], [9.499, 0.816, 12.394], [0.076, 7.246, 5.492], [7.944, 5.609, 11.544], [6.92, 10.474, 6.504], [5.324, 9.568, 13.816], [5.449, 0.636, 6.838], [6.545, 5.991, 6.777], [5.536, 8.013, 13.355], [3.738, 6.014, 6.5], [5.057, 3.62, 8.252], [6.768, 3.777, 10.022], [7.717, 6.801, 6.021], [5.443, 2.107, 6.158], [2.614, 6.814, 5.668], [1.752, 9.341, 6.133], [2.4, 7.178, 10.28], [5.653, 4.68, 9.315], [9.348, 0.839, 7.476], [1.266, 7.563, 7.86], [8.025, 6.616, 17.917], [9.539, 5.99, 7.465], [3.376, 6.123, 8.085], [4.487, 7.737, 12.127], [8.102, 4.208, 10.764], [9.103, 8.836, 6.606], [5.46, 0.792, 14.091], [0.255, 1.698, 9.592], [10.342, 3.314, 7.505], [9.457, 7.775, 11.949], [5.472, 3.833, 14.807], [9.23, 7.217, 6.421], [4.042, 4.598, 11.998], [8.922, 7.501, 16.813], [4.678, 5.069, 10.57], [9.318, 4.374, 9.686], [3.204, 1.661, 11.977], [4.172, 0.146, 9.463], [2.938, 7.3, 11.861], [5.031, 4.306, 13.268], [7.024, 7.537, 13.024], [7.212, 8.038, 10.558], [7.972, 7.253, 11.737], [7.96, 9.428, 8.701], [2.959, 5.739, 12.425], [8.331, 2.864, 11.694], [6.523, 4.466, 6.209], [3.907, 4.44, 6.072], [3.986, 0.092, 6.318], [6.89, 9.519, 9.995], [1.427, 7.761, 6.243], [8.323, 10.082, 7.274], [6.447, 4.879, 15.534], [1.881, 8.209, 12.615], [5.176, 6.732, 6.31], [1.083, 5.178, 8.896], [6.45, 5.825, 8.428], [5.37, 0.556, 8.457], [7.505, 6.374, 20.089], [2.297, 6.767, 15.288], [7.48, 4.246, 22.686], [10.109, 6.558, 16.201], [5.704, 4.103, 19.004], [1.502, 4.539, 17.014], [7.48, 8.027, 24.065], [0.485, 6.78, 22.484], [3.98, 4.252, 22.696], [5.73, 5.363, 22.969], [3.978, 8.03, 24.071], [2.316, 2.951, 20.594], [5.73, 0.118, 22.978], [0.48, 4.251, 22.695], [9.23, 1.481, 24.458], [5.522, 2.897, 20.6], [2.229, 1.486, 24.465], [3.98, 2.782, 24.089], [5.73, 1.483, 24.455], [0.648, 1.729, 20.401], [0.224, 6.876, 20.465], [3.754, 3.256, 18.526], [2.23, 9.178, 24.502], [2.23, 3.93, 24.508], [0.564, 0.512, 18.753], [5.19, 8.399, 17.06], [9.226, 3.926, 24.507], [0.483, 9.505, 22.685], [3.972, 1.533, 22.502], [0.823, 8.647, 19.794], [2.228, 6.736, 24.449], [6.202, 2.42, 17.868], [7.478, 1.528, 22.5], [7.65, 0.003, 18.866], [3.876, 0.626, 18.462], [5.644, 5.436, 20.786], [5.065, 7.201, 14.695], [6.187, 6.733, 16.458], [8.909, 7.968, 20.154], [3.968, 6.781, 22.485], [1.569, 6.671, 17.093], [0.482, 8.028, 24.07], [5.732, 9.174, 24.497], [2.23, 0.124, 22.983], [7.48, 9.501, 22.679], [5.594, 0.362, 20.776], [0.188, 3.267, 19.256], [3.978, 9.505, 22.685], [2.23, 9.747, 18.915], [0.48, 2.781, 24.09], [3.945, 1.737, 20.368], [9.231, 6.731, 24.437], [4.575, 2.011, 16.933], [9.23, 5.362, 22.969], [2.23, 5.368, 22.974], [4.142, 6.786, 20.146], [2.189, 8.72, 17.193], [5.733, 3.928, 24.508], [0.392, 5.941, 18.76], [2.281, 0.392, 20.786], [5.728, 6.734, 24.436], [0.482, 1.533, 22.503], [7.48, 2.779, 24.086], [3.017, 6.178, 18.504], [9.229, 5.569, 20.922], [9.229, 9.171, 24.495], [9.362, 0.638, 20.803], [9.438, 9.679, 19.209], [9.231, 0.118, 22.978], [7.638, 4.234, 19.335], [7.478, 6.775, 22.481], [1.954, 4.38, 19.059], [9.358, 4.393, 17.614], [4.125, 3.641, 15.751], [0.355, 4.254, 13.09], [0.15, 6.639, 13.664], [0.39, 9.688, 11.288], [7.368, 1.712, 20.272], [3.662, 8.653, 19.775], [2.192, 5.742, 20.795], [7.772, 7.71, 15.713], [9.587, 8.816, 17.416], [6.056, 7.793, 20.121], [4.519, 0.467, 15.568], [5.222, 9.535, 10.146], [3.7, 8.758, 15.563], [5.545, 5.929, 18.256], [2.148, 4.35, 14.677], [0.208, 2.663, 11.714], [5.674, 9.515, 18.973]]}, "structure_after_r2SCAN": {"cell_angstrom": [10.5, 10.5, 30.0], "elements": "O O Si Si Si Si O Si O O O Si O O O O O O O O Si Si Si Si O O O O O O O Si O O O O O O Si O Si O O O Si Si Si Si O O Si Si Si O O O Si O O O O O O Si Si Si O O O O O O Hf O O O Hf O Hf O O Hf Hf O Hf O O O O Hf O Hf Hf O O O O O O O O O O O O O O O O Hf O O Hf Hf O Hf O O O O Hf Hf Hf O Hf Hf Hf Hf O O O O O O Hf O O O O Hf Hf O O Hf Sr O O Sr Sr Sm O O O O O O O Sm O Sr Sm Sm", "tags": "010000111110011101010010010000100010011011011011111011111011000100110000112111222221222122211122112221212111111212222112121212211211222112112121111111111111111111", "positions_angstrom": [[1.488, 1.186, 7.291], [3.618, 1.27, 10.406], [5.208, 3.607, 6.635], [2.001, 6.512, 8.856], [0.108, 1.765, 7.986], [2.524, 10.424, 7.065], [3.044, 3.31, 11.828], [8.045, 1.136, 12.086], [5.978, 2.324, 14.832], [4.491, 1.412, 12.887], [1.842, 1.088, 12.336], [10.142, 4.735, 8.286], [2.964, 9.984, 8.584], [7.49, 0.255, 10.82], [7.036, 0.861, 13.289], [9.578, 0.786, 12.366], [0.076, 7.246, 5.492], [7.977, 5.591, 11.526], [6.92, 10.474, 6.504], [5.312, 9.587, 13.659], [5.449, 0.636, 6.838], [6.545, 5.991, 6.777], [5.52, 8.037, 13.214], [3.738, 6.014, 6.5], [5.057, 3.62, 8.252], [6.755, 3.779, 10.04], [7.717, 6.801, 6.021], [5.443, 2.107, 6.158], [2.614, 6.814, 5.668], [1.752, 9.341, 6.133], [2.343, 7.206, 10.273], [5.653, 4.68, 9.315], [9.348, 0.839, 7.476], [1.266, 7.563, 7.86], [7.783, 6.743, 17.687], [9.539, 5.99, 7.465], [3.376, 6.123, 8.085], [4.496, 7.747, 11.956], [8.108, 4.171, 10.77], [9.103, 8.836, 6.606], [5.515, 0.805, 14.02], [0.264, 1.645, 9.577], [10.342, 3.314, 7.505], [9.427, 7.828, 11.746], [5.465, 3.862, 14.691], [9.23, 7.217, 6.421], [4.024, 4.614, 11.952], [8.688, 7.624, 16.585], [4.629, 5.076, 10.511], [9.313, 4.346, 9.672], [3.263, 1.673, 11.938], [4.172, 0.146, 9.463], [2.942, 7.314, 11.828], [5.092, 4.332, 13.134], [7.017, 7.563, 12.899], [7.129, 7.948, 10.422], [7.951, 7.245, 11.613], [7.96, 9.428, 8.701], [2.947, 5.756, 12.381], [8.328, 2.812, 11.679], [6.523, 4.466, 6.209], [3.907, 4.44, 6.072], [3.986, 0.092, 6.318], [6.883, 9.491, 9.987], [1.427, 7.761, 6.243], [8.323, 10.082, 7.274], [6.396, 4.927, 15.448], [1.943, 8.259, 12.629], [5.176, 6.732, 6.31], [1.083, 5.178, 8.896], [6.45, 5.825, 8.428], [5.37, 0.556, 8.457], [7.209, 6.491, 19.854], [2.062, 6.781, 15.139], [7.177, 4.344, 22.464], [9.858, 6.656, 15.975], [5.37, 4.233, 18.826], [1.229, 4.599, 16.828], [7.178, 8.125, 23.843], [0.182, 6.879, 22.261], [3.678, 4.35, 22.473], [5.428, 5.461, 22.747], [3.676, 8.128, 23.848], [2.033, 3.03, 20.348], [5.428, 0.217, 22.755], [0.178, 4.349, 22.473], [8.927, 1.579, 24.235], [5.187, 3.048, 20.431], [1.927, 1.584, 24.243], [3.677, 2.88, 23.867], [5.428, 1.581, 24.233], [0.372, 1.804, 20.183], [-0.076, 6.957, 20.246], [3.491, 3.354, 18.272], [1.928, 9.276, 24.28], [1.928, 4.029, 24.286], [0.299, 0.6, 18.524], [4.874, 8.412, 16.777], [8.924, 4.025, 24.285], [0.18, 9.603, 22.463], [3.67, 1.631, 22.28], [0.562, 8.701, 19.548], [1.926, 6.834, 24.226], [5.943, 2.438, 17.784], [7.176, 1.627, 22.278], [7.452, 0.12, 18.584], [3.562, 0.716, 18.216], [5.334, 5.545, 20.562], [4.923, 7.175, 14.46], [5.985, 6.826, 16.274], [8.623, 8.066, 19.923], [3.666, 6.879, 22.262], [1.303, 6.787, 16.947], [0.18, 8.126, 23.848], [5.43, 9.272, 24.275], [1.928, 0.222, 22.76], [7.178, 9.599, 22.456], [5.305, 0.49, 20.532], [-0.135, 3.339, 19.047], [3.676, 9.604, 22.463], [1.951, 9.838, 18.683], [0.177, 2.88, 23.867], [3.684, 1.814, 20.176], [8.929, 6.829, 24.215], [4.374, 2.063, 16.778], [8.928, 5.46, 22.747], [1.927, 5.466, 22.752], [3.824, 6.913, 19.984], [1.913, 8.801, 16.956], [5.431, 4.026, 24.286], [0.103, 6.015, 18.535], [1.993, 0.474, 20.561], [5.426, 6.832, 24.213], [0.179, 1.631, 22.28], [7.178, 2.878, 23.863], [2.754, 6.246, 18.315], [8.918, 5.664, 20.693], [8.926, 9.27, 24.273], [9.111, 0.684, 20.593], [9.188, 9.769, 18.99], [8.929, 0.216, 22.756], [7.323, 4.333, 19.085], [7.176, 6.873, 22.259], [1.647, 4.449, 18.855], [9.069, 4.466, 17.335], [4.061, 3.688, 15.543], [0.268, 4.365, 13.031], [0.011, 6.693, 13.558], [0.447, 9.713, 11.193], [7.151, 1.915, 19.994], [3.368, 8.755, 19.559], [1.872, 5.828, 20.583], [7.517, 7.898, 15.524], [9.392, 8.911, 17.194], [5.752, 7.893, 19.925], [4.468, 0.533, 15.39], [5.217, 9.569, 10.169], [3.386, 8.8, 15.202], [5.331, 6.052, 18.058], [2.028, 4.408, 14.625], [0.283, 2.681, 11.7], [5.434, 9.618, 18.667]]}, "notes_on_the_results": {"known_limit": "Where our DFT code holds a lanthanide's 4f shell in the core, it uses pslibrary's PAW files with an added f projector. That projector was set by agreement with VASP, so a repeat in VASP isn't wholly independent. "}, "run_times": ["melt and quench of 2 cells with the learned potential PET-MAD, 64 runs (162 atoms): 2,085 to 5,682 s each on 4 vCPUs (AMD EPYC, Intel Xeon).", "r²SCAN relaxation in our DFT code, 128 runs (162 atoms): 158 to 825 s each on 16 vCPUs (AMD EPYC, Intel Xeon).", "HSE06 single point in our DFT code, 4 runs (162 atoms): 717 to 1,024 s each on 16 vCPUs (Intel Xeon)."]}